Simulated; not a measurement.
{"formula": "FeRh3Ga2", "space_group": "P4/mmm", "property": "magnetocrystalline anisotropy and orbital moments", "method": {"name": "r²SCAN with spin–orbit coupling, in the projected form, by second variation, summed by tetrahedra", "program": "dft", "known_error": "On 20 ferromagnetic metals in our tests, given their measured structures and orders, it had the measured easy direction for 16 and the anisotropy constant within a factor of two for 10, but another order can reverse its sign. r²SCAN has no unique form for spins that can tilt. On 60 random magnets with small cells, in the DFT code but with smearing, older PAW data and coarser k-meshes, the spin–orbit part in its multicollinear form, which we trust less, differed from the projected form's by a median of 21%, and had the other sign for 6. In the projected form, second variation came within 10% of self-consistent runs for 56 of the 58 of those that had both."}, "notes": ["The anisotropy is for 0 K, and includes the dipolar energy. We haven't tested the orbital moments against measurements.", "An element's sites are numbered as they come in the structure.", "The remaining notes are on the crystal's structure and ground state.", "r²SCAN puts the magnetic metals Cr, Fe and Co too low in energy beside many of their compounds, so one that has been made can seem unstable, most of all where that element is among its competing phases.", "r²SCAN can give a metal moments that are too large, or that the real one lacks, and can choose the wrong order."], "caution": "The crystal's structure or ground state is in some doubt; see the notes after the results.", "values": {"anisotropy_constant_MJ_per_m3": -0.28, "anisotropy_energy_meV_per_magnetic_atom": -0.14, "easy_plane_at_right_angles_to": "c", "direction_is_clear_of_the_k_point_error": true, "field_that_turns_it_out_of_the_plane_T": 1.1, "spin_magnetisation_T": 0.62, "orbital_moments_μB": {"spins along c": {"Fe": 0.049, "Rh1": -0.001, "Rh2": 0.029}, "spins along a": {"Fe": 0.054, "Rh1": 0.004, "Rh2": 0.029}}}, "structure": {"cell": {"a": 2.999, "c": 8.977}, "sites": [["Fe", "1a", 0, 0, 0], ["Rh", "1d", 0.5, 0.5, 0.5], ["Rh", "2h", 0.5, 0.5, 0.1681], ["Ga", "2g", 0, 0, 0.3312]], "relaxed_in": "r²SCAN", "starting_structure": "a calculated one from the Alexandria database"}, "ground_state": {"method": "r²SCAN", "program": "dft", "energy_above_hull_meV_per_atom": 27, "magnetic_order": "ferromagnetic"}, "notes_on_the_results": {"notes": ["Spin–orbit coupling is added to the collinear state by second variation. In r²SCAN the spin moments within atomic spheres are Fe 3.40, Rh1 −0.03, Rh2 0.54 μB. The magnetic atoms are taken to be those of Fe.", "The spins lie in the plane at right angles to c. Along c they cost 0.143 meV per magnetic atom more, so K = −0.284 MJ/m³, to within about 0.023 from the k-points and how they are summed.", "In meV per magnetic atom, the energy along a less that along c is made of −0.023 from spin–orbit coupling in second variation with smearing, −0.003 from removing the smearing and −0.117 from the dipolar fields between the atoms (without a sample's shape). Half the change in each element's spin–orbit energy is Fe −0.051, Rh +0.000, Ga +0.025. That splits what two elements cause together equally between them, and would add up to the first part if second order were exact.", "Orbital moments are means over a site's atoms, projected on orthogonalised (Löwdin) atomic orbitals, in second variation, and positive where parallel to the atom's spin.", "As a magnet it has no easy axis, and so no magnetic hardness.", "The dipolar part is summed over the spin density of the run without spin–orbit coupling. It leaves out each atom's field on itself, taking an atom to be all the points that lie nearest to it. With touching spheres as the atoms, it would be −0.116 meV per magnetic atom, in place of −0.117.", "In its projected form, r²SCAN sees the spin density only along the direction that is being tested, so a tilt of the spins away from that direction has no exchange field.", "The finest k-mesh has 13,122 points. The directions' energies are summed on it by tetrahedra, which have no smearing but converge more slowly with the k-mesh. The density, the spin and orbital moments and the elements' shares have a Gaussian smearing of 0.1 eV. The PAW data and the cutoff, of 561 eV, are the defaults of the DFT code.", "The remaining notes are on the crystal's structure and ground state.", "Another structure of this formula, one built by analogy with a form of TmRh₃Ga₂, in space group P-3m1, lies 26 meV per atom below the crystal."]}, "run_times": {"this_property": ["r²SCAN single point (6 atoms, 486 k-points, spin-polarised): 10 s on 4 vCPUs (Intel Xeon).", "NumPy and SciPy, dipolar sum over the spin density: 2 s on 4 vCPUs (Intel Xeon).", "r²SCAN single point with force-theorem magnetic anisotropy, continued from the converged state, 2 runs (6 atoms, 486 k-points, spin-polarised): 88 s (3,888-point k-mesh for the non-self-consistent bands) and 2.8 min (13,122-point k-mesh for the non-self-consistent bands) on 4 vCPUs (Intel Xeon).", "Together these used 18 vCPU-minutes."]}}